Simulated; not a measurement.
{"formula": "CaLa3Ge2", "space_group": "Pmc2_1", "property": "orbital make-up of the electronic states", "method": {"name": "r²SCAN, with Löwdin's projections of the states", "program": "our DFT code", "known_error": "In our tests on 61 crystals, our DFT code and VASP agreed within 0.05 eV on a centre and 1 point on a share nine times in ten, but another choice of orbitals often changes a share by 10 to 60% of itself, and typically moves a centre by 0.1 eV, or by 0.3 for an early metal's d and 0.7 for a metal's p."}, "notes": ["Our DFT code projects the states on free atoms' orbitals, made orthogonal by Löwdin's method, and our own script averages over energy, so counts and shares are approximate.", "A shell's centre is the mean energy of the middle 80% of its filled states, over all its element's atoms, and its marks are the means around their 10% and 90% points. Its count includes its share of the bonds, so a formally empty shell has one too.", "Energies are from the Fermi level, and states are counted down to −12 eV, or −17 for La 5d, Ge 4s and Ge 4p. A shell may have gaps between its marks, so its centre is a mean and needn't be a level. Weight in a distant band can pull a mark far out, and the centre too.", "Densities of states are of both spins, and are converged to about 5%, except beside narrow peaks and in dips. Those at the Fermi level are averaged over about 0.1 eV, so beside a steep edge they take in its tail.", "The rest of the states lies in shells that aren't named, such as most elements' outer s, or in no orbital, as between the atoms. Most metals' empty p shells aren't projected on, so their neighbours' counts and shares take in part of that weight.", "The empty d shell of Ca is projected on for the shares, and not for the counts.", "The d shells of Ca and La are wide enough to take in part of the neighbours' states, so their weight in the filled states and at the Fermi level can be too high.", "The f shell of La is empty in the free atom, so its count is mixed in from other states, and its weight in the filled states and at the Fermi level depends much on the projection.", "The remaining notes are on the crystal's structure and ground state.", "r²SCAN can give a metal moments that are too large, or that the real one lacks, and can choose the wrong order."], "caution": "The crystal's structure or ground state is in some doubt; see the notes after the results.", "structure": {"cell": {"a": 4.739, "b": 9.801, "c": 7.762}, "sites": [["Ca", "2a", 0, 0.0762, 0], ["La", "2a", 0, 0.3148, 0.3894], ["La", "2b", 0.5, 0.1765, 0.6748], ["La", "2b", 0.5, 0.4255, 0.0825], ["Ge", "2a", 0, 0.3686, 0.8067], ["Ge", "2b", 0.5, 0.1267, 0.2672]], "relaxed_in": "r²SCAN", "starting_structure": "a calculated one from the Alexandria database"}, "values": {"filled_shells": {"La 5d": {"electrons_per_atom": 2.2, "centre_eV": -1.61, "lower_mark_eV": -5.2, "upper_mark_eV": -0.3}, "La 4f": {"electrons_per_atom": 0.1, "centre_eV": -1.17, "lower_mark_eV": -3.2, "upper_mark_eV": -0.2}, "Ge 4s": {"electrons_per_atom": 1.4, "centre_eV": -7.94, "lower_mark_eV": -8.2, "upper_mark_eV": -7.5}, "Ge 4p": {"electrons_per_atom": 3.2, "centre_eV": -1.8, "lower_mark_eV": -2.8, "upper_mark_eV": -0.9}}, "states_at_the_fermi_level_per_eV_per_atom": 0.46, "mean_states_per_eV_per_atom_in_ranges_from_the_fermi_level": {"−1.5 to 0 eV": 0.7, "−0.3 to 0 eV": 0.55, "0 to 0.3 eV": 0.53, "0 to 1.5 eV": 1.09}, "shares_at_the_fermi_level_percent": {"La 5d": 65, "Ge 4p": 11, "Ca 3d": 8, "La 4f": 6, "Ge 4s": 1, "the rest": 8}, "states_at_the_fermi_level_per_eV_per_atom_of_its_element": {"Ca 3d": 0.23, "La 5d": 0.6, "La 4f": 0.059, "Ge 4s": 0.013, "Ge 4p": 0.15}}, "ground_state": {"method": "r²SCAN", "program": "our DFT code", "energy_above_hull_meV_per_atom": 78, "magnetic_order": "ferromagnetic", "kind_of_order_is_decided_in_this_method": false}, "notes_on_the_results": {"notes": ["Within 1.5 eV of the Fermi level the density of states, per eV and atom and averaged over about 0.1 eV, is highest (1.84) at the upper end of that range. Within 1.5 eV of the Fermi level it is lowest (0.31) at −0.95 eV.", "The remaining notes are on the crystal's structure and ground state.", "The magnetic order is undecided, since the lowest states are too close to rank with confidence."]}, "run_times": {"this_property": ["Our DFT code, r²SCAN single point with density of states, 2 runs (12 atoms, 160 k-points, 882-point k-mesh for the density of states, spin-polarised): 2.2 to 2.7 min each on 16 vCPUs (AMD EPYC).", "Of these, the runs added for the analysis of the shells (methods run: r²SCAN) used 43 vCPU-minutes.", "Of these, the runs added for the analysis of the Fermi level (methods run: r²SCAN) used 35 vCPU-minutes.", "A calculation may also rest on runs that weren't added for it."]}}